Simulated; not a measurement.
{"series": "The La–Rh system: Hall coefficients", "what_changes": "the structure, and the share of Rh where the formulas differ", "about": "These values are gathered from the members' own records, and the series may have further members that aren't given here. A pair of members is compared in the methods that have both. The methods disagree on it if two put it in opposite orders, each by more than any stated margin, and it's otherwise too close to tell if one is within that margin. Signs are counted likewise. A percentage is null where the mean size is within the margin. Agreement between methods doesn't show that they're right.", "quantities": [{"quantity": "the mean weak-field Hall coefficient at 295 K, for equal mean free paths, in 1e-10 m³/C"}, {"quantity": "the mean weak-field Hall coefficient at 295 K, for equal relaxation times, in 1e-10 m³/C"}, {"quantity": "the transverse magnetoresistance at 295 K, in 10 T and for a path of 10 nm, in %", "methods_and_checks": ["Plane-wave PAW DFT, on perfect crystals at zero pressure, some of which may really be disordered, or stable only at another pressure or temperature. The main method is r²SCAN. Every method takes the main one's 0 K lattice. The transport is semiclassical, and the scattering isn't calculated: all states are assumed to have equal paths. It's a mean over three axes at right angles, and has no lab check."], "members": [{"member": "La7Rh3 (P6_3mc)", "note": "In HSE06 the program warned of a possible lower state, with a gap or unpaired spins, though true metals can get that warning too. None was searched for.", "r²SCAN": 6.9, "PBEsol": 6.7, "LAK": 6.7, "HSE06": 6.6}, {"member": "La3Rh2 (R-3)"}, {"member": "La4Rh3 (I-43d)", "note": "In HSE06 the program warned of a possible lower state, with a gap or unpaired spins, though true metals can get that warning too. None was searched for.", "r²SCAN": 2.9, "PBEsol": 2.7, "LAK": 2.6, "HSE06": 2.0}, {"member": "LaRh (Cmcm)", "r²SCAN": 2.4, "PBEsol": 2.3, "LAK": 2.4, "HSE06": 2.2}, {"member": "LaRh2 (Fd-3m)", "note": "In HSE06 the program warned of a possible lower state, with a gap or unpaired spins, though true metals can get that warning too. None was searched for.", "r²SCAN": 1.8, "PBEsol": 1.9, "LAK": 1.9, "HSE06": 1.9}, {"member": "LaRh3 (P6_3/mmc)", "note": "In HSE06 the program warned of a possible lower state, with a gap or unpaired spins, though true metals can get that warning too. None was searched for.", "r²SCAN": 5.0, "PBEsol": 5.2, "LAK": 4.8, "HSE06": 4.7}, {"member": "LaRh3 (R-3m)", "note": "In HSE06 the program warned of a possible lower state, with a gap or unpaired spins, though true metals can get that warning too. None was searched for.", "r²SCAN": 3.0, "PBEsol": 3.1, "LAK": 3.0, "HSE06": 2.9}, {"member": "La2Rh7 (R-3m)", "note": "In HSE06 the program warned of a possible lower state, with a gap or unpaired spins, though true metals can get that warning too. None was searched for.", "r²SCAN": 5.8, "PBEsol": 5.6, "LAK": 5.9, "HSE06": 6.0}]}]}